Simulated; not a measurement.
{"formula": "Tl5Se2I", "space_group": "I4/mcm", "property": "relaxed structure and formation energy", "method": {"name": "r²SCAN+rVV10", "program": "our DFT code", "known_error": "On compounds with a large volume per atom in our tests, it missed measured formation enthalpies by 0.06 eV per atom and volumes by 1.7% on average. Its competing phases and elements may have used one too. Put on one zero, their energies agreed within 0.13 meV per atom in nine of ten, but about one magnetic run in fifty ended in another state."}, "notes": ["A learned potential took the relaxation's first steps, and DFT finished it. No distortion of lower symmetry was looked for, except any that an order of spins or orbitals brings, so the crystal may be unstable against one.", "The values with spin–orbit coupling rest on a further run, with no atom moved. All the others leave it out. In our tests on six compounds, our DFT code and VASP differed by 0.01 eV per atom on average in the coupling's effect on the formation energy.", "The hull is built from a list of measured and predicted phases of these elements, in the same method. Most of those were relaxed by a learned potential and then loosely by DFT, which in a few left the potential's cell as it was.", "Without spin–orbit coupling, which lowers free atoms of Tl, Pb, Bi and Po, the cohesive energy is too high.", "A label such as Tl1 counts that element's sites, in the structure's order.", "The formation energy is relative to hcp Tl, trigonal Se and solid I₂.", "Our list of phases has no other structure of this formula, so none was compared.", "Without spin–orbit coupling, a narrow gap in r²SCAN+rVV10 of a compound of Sb, Te, Hg or Tl can be too wide as well as too narrow.", "With spin–orbit coupling a gap in r²SCAN+rVV10 is usually too narrow, so it needn't be nearer the real one than the gap without."], "values": {"formation_energy_eV_per_atom": -0.513, "energy_above_hull_meV_per_atom": 0, "cohesive_energy_eV_per_atom": 2.84, "band_gap_eV": 0.91, "gap_is_direct": true, "least_direct_gap_eV": 0.91, "density_g_per_cm3": 8.54, "volume_Å3_per_atom": 31.77, "magnetic_order": "none", "formation_energy_with_spin_orbit_eV_per_atom": -0.439, "band_gap_with_spin_orbit_eV": 0.73, "least_direct_gap_with_spin_orbit_eV": 0.73, "dimensions_of_bonding": 3, "is_polar": false, "nearest_neighbours_Å": {"Tl–Se": 3.05, "Tl–I": 3.38}, "neighbours": {"Tl1": "4 Se at 3.25 Å and 2 I at 3.38 Å [TlSe₄I₂ octahedron]", "Tl2": "3 Se (1 at 3.05 and 2 at 3.26 Å), 1 Tl at 3.52 Å and 2 I at 3.65 Å", "Se": "8 Tl (2 at 3.05, 2 at 3.25 and 4 at 3.26 Å)", "I": "10 Tl (2 at 3.38 and 8 at 3.65 Å)"}, "lowest_mixture_of_other_formulas": [{"formula": "Tl2Se", "space_group": "P3", "share_of_atoms": 0.656, "formation_energy_eV_per_atom": -0.424, "structure_is_by_analogy": true}, {"formula": "Tl6SeI4", "space_group": "P4/mnc", "share_of_atoms": 0.344, "formation_energy_eV_per_atom": -0.655, "structure_is_from": "the Materials Project"}], "energy_above_that_mixture_meV_per_atom": -10}, "measured": ["The measured melting point is 720 K, by differential thermal analysis (Babanly et al., Journal of Thermal Analysis and Calorimetry, 2018).", "Measured: formation enthalpy -345.3 kJ/mol (298 K, EMF)."], "structure": {"cell": {"a": 8.671, "c": 13.521}, "sites": [["Tl", "4c", 0, 0, 0], ["Tl", "16l", 0.1436, 0.6436, 0.1399], ["Se", "8h", 0.3385, 0.8385, 0], ["I", "4a", 0, 0, 0.25]], "relaxed_in": "r²SCAN+rVV10", "before_relaxation": {"source": "a calculated one from the Materials Project", "space_group": "I4/mcm", "cell": {"a": 8.778, "c": 13.823}, "sites": [["Tl", "4c", 0, 0, 0], ["Tl", "16l", 0.144, 0.644, 0.1372], ["Se", "8h", 0.3375, 0.8375, 0], ["I", "4a", 0, 0, 0.25]]}}, "notes_on_the_results": {"notes": ["Through its 4 Se and 2 I, Tl1 shares faces with 8 Tl, and corners with 22 Tl (Tl–I/Se–Tl 114 to 180°). Through its 3 Se and 2 I, Tl2 shares faces with 3 Tl, edges with 7 Tl, and corners with 16 Tl (Tl–I/Se–Tl 64 to 147°).", "The relaxed crystal is itself among the listed phases, one from the Materials Project, and the Materials Project or the COD lists a sample in its space group.", "No moments survive from a start with parallel spins.", "The band gap is direct, at Γ."]}, "run_times": {"relaxation_and_ground_state": ["Our DFT code, r²SCAN+rVV10 single point, 2 runs (16 atoms): 10 s (3×3×3 k-mesh) and 19 s (16 k-points, spin-polarised) on 4 vCPUs (AMD EPYC).", "Our DFT code, r²SCAN+rVV10 relaxation (16 atoms, 16 k-points, 6 steps): 23 s on 4 vCPUs (AMD EPYC).", "Our DFT code, r²SCAN+rVV10 relaxation, 2 runs (16 atoms, 75 k-points): 10 s (2 steps) and 13 s (4 steps) on 16 vCPUs (AMD EPYC).", "Our DFT code, r²SCAN+rVV10 single point with band energies (16 atoms, 75 k-points, bands at 34 k-points): 12 s on 16 vCPUs (AMD EPYC).", "Our DFT code, r²SCAN+rVV10 single point with band energies (16 atoms, 75 k-points, bands at 3 k-points): 18 s on 4 vCPUs (AMD EPYC).", "Our DFT code, r²SCAN+rVV10+SOC single point with band energies, 2 runs (16 atoms, 3×3×3 k-mesh): 21 s (with a search for the band edges over many further k-points) and 23 s (bands at 9 k-points) on 16 vCPUs (AMD EPYC).", "Together these used 26 vCPU-minutes."]}}